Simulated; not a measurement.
{"formula": "Tl2Cu2Hf3Se8", "space_group": "C2/m", "property": "refractive index and optical absorption", "method": {"name": "r²SCAN+rVV10 by independent particles, moved to HSE06's gap, without excitons, local fields, phonons or spin–orbit coupling", "program": "dft", "known_error": "In our tests on 54 crystals with direct gaps over 1.2 eV, it missed the refractive index measured below the gap by 3% on average, while Abbe numbers were about a quarter too high, and absorption near the edge was often only half the measured."}, "notes": ["If p, d or f levels of Tl form a band edge, spin–orbit coupling mixes them, which can brighten a weak or forbidden transition, though not one that parity forbids, and can shrink the spread between polarisations.", "The onsets share the error of HSE06's gap. In our tests on nine compounds of Cu with an early transition metal, HSE06 was usually too wide, by 0.3 eV on average, and in two such oxides of Ag it was within 0.25.", "Coordinates of k are in the reciprocal axes of the conventional cell.", "The remaining notes are on the crystal's structure and ground state.", "r²SCAN+rVV10 puts Cu's and Ag's filled d levels too high, so such a compound's gap is typically 0.6 to 1.1 eV too narrow, and can close."], "caution": "Some of these results are doubtful; see the notes after them.", "structure": {"cell": {"a": 14.462, "b": 3.8, "c": 14.325, "beta": 113.88}, "sites": [["Tl", "4i", 0.1676, 0, 0.8009], ["Cu", "4i", 0.4586, 0, 0.8025], ["Hf", "2a", 0, 0, 0], ["Hf", "4i", 0.1562, 0, 0.3802], ["Se", "4i", 0.1448, 0, 0.1901], ["Se", "4i", 0.2003, 0, 0.5807], ["Se", "4i", 0.3906, 0, 0.041], ["Se", "4i", 0.4814, 0, 0.6452]], "relaxed_in": "r²SCAN+rVV10", "starting_structure": "a calculated one from the Materials Project"}, "values": {"refractive_index_at_long_wavelengths": 3.09, "electronic_permittivity": 9.53, "refractive_index_at_589_nm": 3.59, "refractive_index_at_589_nm_by_polarisation": {"at 10° from a": 3.27, "along b": 3.66, "nearly perpendicular to the ab plane": 3.81}, "birefringence_at_long_wavelengths": 0.28, "birefringence_at_589_nm": 0.54, "abbe_number": null, "onset_of_direct_absorption_at_1_per_μm_eV": 1.43, "onset_above_band_gap_eV": 0.14, "onset_of_direct_absorption_at_10_per_μm_eV": 2.44, "direct_absorption_at_589_nm_per_μm": 6.4, "efficiency_of_an_ideal_solar_cell_0.5_μm_thick_by_direct_absorption_percent": 27.1}, "ground_state": {"method": "r²SCAN+rVV10", "program": "dft", "energy_above_hull_meV_per_atom": 0, "magnetic_order": "none"}, "notes_on_the_results": {"notes": ["Every transition is moved up by 0.50 eV, which makes the least direct gap 1.38 eV, as in HSE06. The band gap in HSE06 is 1.29 eV, and without phonons nothing is absorbed between the two.", "The transition across r²SCAN+rVV10's least direct gap, at a point near k = (0.42, 0, −0.21), is weak: its Kane energy 2|p|²/m is 0.03 eV, as a mean over polarisations. The first transition at that point whose mean Kane energy is 1 eV or more lies 0.78 eV higher.", "Some polarisation reaches 1 per μm at 1.40 eV, and at 1.79 eV all of them do, a spread of 0.39 eV. The first polarisation lies along b and the last at 7° from a, 90° apart.", "Up to 8 eV, the mean ε₂, smoothed by 0.1 eV, has peaks of 15 at 3.3 eV and 9.2 at 5.4 eV.", "Light of 589 nm lies above the direct gap, so the index there is the real part of a complex one, which we haven't tested and which can change fast with the wavelength. The mean index rises by 0.3863 from 656 to 486 nm, for an Abbe number of 6.7, which doesn't count, since the crystal absorbs at or near those wavelengths.", "Sunlight (AM1.5G) offers 36.1 mA/cm² above the band gap of 1.29 eV, of which a film 500 nm thick on a mirror, with no reflection at its front, absorbs 29.7 by direct transitions. With only the radiative loss of a perfect absorber with that gap, a film's efficiency would be 27.1%.", "Spin–orbit coupling, which is left out, narrows the least direct gap by 0.07 eV, and may move the onsets by as much."]}, "run_times": {"this_property": ["HSE06 single point with band energies (15 atoms, 48 k-points, bands at 5 k-points): 80 s on 16 vCPUs (AMD EPYC).", "r²SCAN+rVV10 single point with independent-particle optics (15 atoms, 120 k-points, 60-point k-mesh for the optics, 217 bands, k·p interpolation between the k-points): 43 s on 16 vCPUs (AMD EPYC).", "r²SCAN+rVV10 single point with independent-particle optics (15 atoms, 120 k-points, 1 k-point for the optics, 38 empty bands): 33 s on 16 vCPUs (AMD EPYC).", "Together these used 42 vCPU-minutes."]}}